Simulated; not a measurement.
{"title": "Sc dissolved in Ta₂C", "series": ["Guests in Ta₂C, on the Ta site", "Sc in conducting carbides, on a metal's site"], "method": "Plane-wave PAW DFT in our DFT code, in a neutral periodic cell of the ideal crystal, of fixed size, at 0 K, with no zero-point energy or spin–orbit coupling. The learned potential PET-OMat-S 1.0 proposed starting structures, and gives none of the values. r²SCAN relaxed them with quicker settings: a 2×2×2 k-mesh, a smearing of 0.2 eV, coarser grids, larger cores for a host's late metals, and plane waves that fade out around 390 eV. r²SCAN's energies are single points at those structures, on a 6×6×6 mesh (interpolated from a coarser one) with that cutoff at 390 eV and a search for lower electronic and magnetic states, and are extrapolated from a smearing of 0.1 eV to none. PBEsol, RPBE and optB86b-vdW gave single points on the coarse mesh, with spin only where r²SCAN has moments and with those structures stretched to each one's own lattice, and take r²SCAN's correction for the mesh. Tantalum has 13 valence electrons.", "definitions": "A solution energy is that of putting one guest atom in the crystal, and is positive where that costs energy. The guest comes from hexagonal close-packed Sc. A removed host atom goes to a reservoir at either of two limits. Each is where the host meets that pure element (body-centred cubic Ta; diamond) or, if that comes first, where the other element's vacancies cost nothing. Each method has its own limits, which are named as in r²SCAN. These are outer bounds, which ignore antisites, the host's other compounds and any that the guest would form. A relaxation volume is by how much the defect would swell the crystal at a fixed shape (which the bulk modulus also assumes), from the cell's pressure. The strain energy is roughly what that swelling would take off the solution energy, and hasn't been taken off. A route's highest saddle includes the making of any vacancy, and so is its activation energy in equilibrium, along its easiest direction. Routes and sites that aren't listed aren't compared, and may be lower.", "known_errors": "These solution energies haven't been checked against measurements. In compounds, activation energies were on average 51% off the measured ones, and 9 of 10 were too high. That misses our mark for the values. In tests, a final mesh 1.6 times as dense moved 9 solution energies by 0.03 eV on average (0.9% of their size, and 0.06 eV at most). Cells of twice the size moved 15 solution energies by 0.05 eV on average (1.4% of their size, and 0.19 eV at most). VASP in our DFT code's place moved 9 solution energies by 0.01 eV on average (0.3% of their size, and 0.03 eV at most).", "host": {"name": "Ta₂C", "structure": "anti-CdI₂ type", "space_group": "P-3m1 (164)", "r²SCAN lattice constants, Å": [3.11, 3.11, 4.942], "r²SCAN bulk modulus, GPa": 270, "supercell": "108 sites, at least 11.85 Å from their images", "formation energy, eV per atom": {"r²SCAN": -0.73, "PBEsol": -0.67, "RPBE": -0.66, "optB86b-vdW": -0.66}, "r²SCAN mean Bader charges, e": {"Ta": 1.0, "C": -2.01}, "r²SCAN chemical potentials, in eV from the pure elements'": {"Ta-rich": {"Ta": 0.0, "C": -2.19}, "C-rich": {"Ta": -1.1, "C": 0.0}}}, "sites": {"on the Ta site": {"solution energy, eV": {"against pure Ta": {"r²SCAN": 0.37, "PBEsol": 0.6, "RPBE": 0.55, "optB86b-vdW": 0.46}, "Ta-rich": {"r²SCAN": 0.37, "PBEsol": 0.6, "RPBE": 0.55, "optB86b-vdW": 0.46}, "C-rich": {"r²SCAN": -0.73, "PBEsol": -0.4, "RPBE": -0.44, "optB86b-vdW": -0.54}}, "agreement": "r²SCAN, PBEsol, RPBE and optB86b-vdW put its value against pure Ta from 0.37 to 0.60 eV, a spread of 62% of r²SCAN's value.", "in r²SCAN": {"guest's nearest atoms' distances, Å": {"C": [2.26, 2.26, 2.26]}, "guest's Bader charge, e": 1.54, "guest's Bader volume, Å³": 9.5, "guest's moment, μB": 0.0, "relaxation volume, Å³": 2.4, "those distances in the perfect crystal, Å": {"C": [2.19, 2.19, 2.19]}, "guest's distance from the site, Å": 0.04, "largest move of a host atom, Å": 0.04, "strain energy of the fixed cell, eV": 0.0, "atoms around the guest (x y z from it, Å)": "C -1.59 -0.92 1.32; C 0.00 1.83 1.32; C 1.59 -0.92 1.32; Ta -1.57 0.91 -2.42; Ta 1.57 0.91 -2.42; Ta 0.00 -1.81 -2.42; Ta -3.10 0.00 0.05; Ta -1.55 2.69 0.05; Ta -1.55 -2.69 0.05; Ta 1.55 2.69 0.05; Ta 1.55 -2.69 0.05; Ta 3.10 0.00 0.05; Ta -1.54 0.89 2.55; Ta 1.54 0.89 2.55; Ta 0.00 -1.78 2.55"}}}, "compared": {"Ta-rich": {"each route's highest saddle over the guest on its lowest site, eV": {"by Ta vacancies": {"r²SCAN": 8.68, "PBEsol": 8.75, "RPBE": 8.19, "optB86b-vdW": 8.45}}}, "C-rich": {"each route's highest saddle over the guest on its lowest site, eV": {"by Ta vacancies": {"r²SCAN": 7.58, "PBEsol": 7.75, "RPBE": 7.2, "optB86b-vdW": 7.46}}}}, "run_times": ["r²SCAN relaxation of the perfect supercell, in our DFT code (108 atoms): 64 s on 16 vCPUs (AMD EPYC).", "r²SCAN single points at the full cutoff, on the fine mesh with a search for lower electronic states, and on the coarse mesh, in our DFT code (108 atoms): 641 s on 16 vCPUs (AMD EPYC).", "single points in PBEsol, RPBE, optB86b-vdW, in our DFT code (108 atoms): 114 s on 8 vCPUs (AMD EPYC).", "relaxations of a reference crystal or molecule in each functional, in our DFT code, 8 runs (1 to 8 atoms): 4 to 23 s each on 8 vCPUs (AMD EPYC).", "a search for single sites' forms with the learned potential PET-OMat-S 1.0, which only proposes structures (108 atoms): 35 s on 4 vCPUs (Intel Xeon).", "r²SCAN relaxations of one site, in our DFT code (108 atoms): 94 s on 8 vCPUs (AMD EPYC 9755).", "r²SCAN single points at the full cutoff, on the fine mesh with a search for lower electronic states, and on the coarse mesh, in our DFT code (108 atoms): 32 s on one H100.", "single points in PBEsol, RPBE, optB86b-vdW, in our DFT code (108 atoms): 10 s on one H100."]}